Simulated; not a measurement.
{"formula": "Y3Ag4ScS8", "space_group": "R-3m", "property": "effective masses", "method": {"name": "r²SCAN+rVV10 without spin–orbit coupling or phonons, as the bare bands' conductivity masses, averaged over each edge's carriers at 300 K", "program": "The DFT code and BoltzTraP2 26.3.1", "known_error": "In our tests against HSE06 with spin–orbit coupling, r²SCAN's mean masses were 8% off for the electrons of 12 semiconductors and 13% off for the holes of nine, which were mostly too light."}, "notes": ["A carrier's mass is the harmonic mean over directions.", "The distance to the next band is the least at one k-point, among the states within 0.1 eV of the edge.", "The calculated cell is nearly 4 copies of a smaller one. That folds the bands, so the next band can be the same one, brought from another wavevector.", "The remaining notes are on the crystal's structure and ground state.", "r²SCAN+rVV10 puts Cu's and Ag's filled d levels too high, so such a compound's gap is typically 0.6 to 1.1 eV too narrow, and can close."], "structure": {"cell": {"a": 7.877, "c": 18.436}, "sites": [["Ag", "3a", 0, 0, 0], ["Ag", "9e", 0.5, 0, 0], ["Y", "9d", 0.5, 0, 0.5], ["Sc", "3b", 0, 0, 0.5], ["S", "6c", 0, 0, 0.2475], ["S", "18h", 0.1613, 0.8387, 0.579]], "relaxed_in": "r²SCAN+rVV10", "starting_structure": "a calculated one from the Alexandria database"}, "values": {"electron_mass_mₑ": 1.5, "electron_masses_by_direction_mₑ": {"in the ab plane": 1.0, "along c": 9.4}, "electron_density_of_states_mass_mₑ": 2.1, "effective_density_of_conduction_states_at_300_K_per_cm3": 7.5e+19, "distance_to_the_next_conduction_band_eV": 0.0, "hole_mass_mₑ": 0.71, "hole_masses_by_direction_mₑ": {"in the ab plane": 0.75, "along c": 0.65}, "hole_density_of_states_mass_mₑ": 2.7, "effective_density_of_valence_states_at_300_K_per_cm3": 1.1e+20, "distance_to_the_next_valence_band_eV": 0.0}, "ground_state": {"method": "r²SCAN+rVV10", "program": "dft", "energy_above_hull_meV_per_atom": 38, "magnetic_order": "none"}, "notes_on_the_results": {"notes": ["The remaining notes are on the crystal's structure and ground state.", "The crystal's relaxation began in space group C2/m with 16 atoms in the primitive cell, and ended within 0.03 Å of the higher symmetry of space group R-3m."]}, "run_times": {"this_property": ["r²SCAN+rVV10 single point with band energies, 6 runs (16 atoms, 3×3×3 k-mesh): from 7 s (bands at 28 k-points) to 30 s (bands at 320 k-points) on 16 vCPUs (AMD EPYC), summing to 1.8 min.", "BoltzTraP2, band interpolation and Boltzmann transport (16 atoms, 8 bands, 532 irreducible k-points): 21 s on 4 vCPUs (AMD EPYC).", "Together these used 30 vCPU-minutes."]}}